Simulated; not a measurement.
{"formula": "TaON", "space_group": "P2_1/c", "property": "point defect", "of": {"defect": "Si on N's site"}, "method": {"name": "HSE06 supercell at one k-point, with the atoms relaxed from where r²SCAN left them after a search in PBEsol, and corrected for its size, with r²SCAN's changes of energy in a larger supercell of 192 atoms", "program": "VASP 6.6.1, with our DFT code for the band gap and the permittivities, and pydefect 0.10.1 for the correction", "known_error": "Only two deep acceptors' levels were checked, which were 0.06 and 0.13 eV deeper than measured; those tests had no larger supercell and no relaxation in the hybrid."}, "notes": ["Charges from +3 to −1 were calculated, in a supercell of 96 atoms whose images lie 10.4 Å apart. There, at one mean-value k-point, away from Γ, VASP relaxed 38 defect structures with PBEsol, and then, with r²SCAN, the best at each charge that the defect held. A relaxation stops, often at its first step in the second functional, once it is predicted to gain under 4 meV more in the first or 8 meV in the second, and that gain is counted. One that runs out of steps may have up to 50 meV left. The size correction (after Kumagai and Oba) uses a static permittivity of 19 to 33 by axis.", "In such a compound of Ta, HSE06's gap may be too wide as well as too narrow, and the levels' depths err with it.", "The remaining notes are on the crystal's structure and ground state.", "The gap in r²SCAN is typically 20 to 30% too narrow, by our tests."], "caution": "Some of these results are doubtful; see the notes after them.", "structure": {"cell": {"a": 4.972, "b": 5.035, "c": 5.186, "beta": 99.64}, "sites": [["Ta", "4e", 0.207, 0.0453, 0.2839], ["O", "4e", 0.4378, 0.1742, 0.653], ["N", "4e", 0.0557, 0.744, 0.5211]], "relaxed_in": "r²SCAN", "starting_structure": "a measured one from the Crystallography Open Database"}, "values": {"host_band_gap_eV": 3.15, "stable_charges": null, "transition_levels": [{"charges": "+3/+2", "above_valence_band_eV": 2.47, "below_conduction_band_eV": 0.69}, {"charges": "+2/0", "above_valence_band_eV": null, "below_conduction_band_eV": null}]}, "ground_state": {"method": "r²SCAN", "program": "our DFT code", "energy_above_hull_meV_per_atom": 0, "magnetic_order": "none"}, "notes_on_the_results": {"notes": ["VASP then relaxed the perfect cell and six of the defect's structures in HSE06, on the same lattice. The perfect cell's atoms moved by up to 0.01 Å, which gained 0.03 eV, and the defect's structures were given the same moves beforehand. The valence-band top is the perfect cell's highest level, moved by r²SCAN's step from its k-point to the true top. The gap of 3.15 eV is HSE06's by our DFT code on r²SCAN's structure, plus the 0.03 eV by which relaxing widened it at the cell's k-point. These values leave out spin–orbit coupling, which hardly changes the ground state's gap.", "A carrier is widely spread in the hybrid. In so small a cell its exchange with itself and the size correction then make its level too deep, so that isn't settled.", "A charge of −1 isn't counted, since its last carriers are probably the band's own, which only so small a cell holds near the defect.", "With r²SCAN, VASP also relaxed the states that are stable or nearly so in a larger supercell, of 192 atoms whose images lie 13.1 Å apart, and corrected them likewise. That changed their energies by +0.06 eV at +3, +0.01 eV at +2, +0.02 eV at +1 and −0.01 eV at 0. HSE06 wasn't run in that cell, and its energies at those charges are given the same changes.", "As the Fermi level rises through the gap, the defect's charge seems to go from +3 to +2, then 0, then −1. (+3/+2) lies 2.47 eV above the valence-band top and 0.69 eV below the conduction-band bottom. (+2/0) isn't settled, and came out 2.86 eV above the valence-band top and 0.29 eV below the conduction-band bottom. It takes more than one electron at once, but there the charge +1 lies 0.04 eV higher, so near that a negative U isn't shown. (0/−1) isn't settled, and came out 3.11 eV above the valence-band top and 0.05 eV below the conduction-band bottom.", "Counting from the valence-band top, the study from r²SCAN's energies, in HSE06's gap of 3.12 eV on r²SCAN's structure, has (+3/+2) at 2.39 eV; (+2/0) at 3.04 eV. Not all of that study's levels are settled.", "At a charge of −1, it has 2 O at 1.68 to 1.76 Å and 1 N at 1.76 Å, where N had 4 Ta at 2.05 to 2.17 Å and 1 O at 2.49 Å (of which 4 Ta are now 2.49 to 3.79 Å away and 1 O is now 3.82 Å away), and lies 1.8 Å off the site. At a charge of 0, with one unpaired electron and 54% of the atoms' spin on three Ta, it has 2 O at 1.69 to 1.76 Å and 1 N at 1.77 Å, where N had 4 Ta at 2.05 to 2.17 Å and 1 O at 2.49 Å (of which 4 Ta are now 2.49 to 3.83 Å away and 1 O is now 3.80 Å away), and lies 1.8 Å off the site. At a charge of +2, with one unpaired electron and 46% of the atoms' spin on one Ta, it has 2 O at 1.68 to 1.72 Å and 1 N at 1.78 Å, where N had 4 Ta at 2.05 to 2.17 Å and 1 O at 2.49 Å (of which 4 Ta are now 2.54 to 3.95 Å away and 1 O is now 3.84 Å away), and lies 1.8 Å off the site. At a charge of +3, it has 2 O at 1.67 Å and 1 N at 1.79 Å, where N had 4 Ta at 2.05 to 2.17 Å and 1 O at 2.49 Å (of which 4 Ta are now 2.57 to 4.02 Å away and 1 O is now 3.89 Å away), and lies 1.9 Å off the site.", "The defect's own relaxation in HSE06 gained 0.03 eV at +3, 0.03 eV at +2, 0.08 eV at +1, 0.07 eV at 0 and 0.10 eV at −1. At a charge of 0 and −1 a carrier has a wide orbital, which in so small a cell gains up to 0.13 eV too much by exchange with itself, so it may be bound that much less.", "No charge more positive than +3 was calculated, though it may reach one, so a level may be missing. Only the nearest neighbours are listed, so longer bonds may be left out.", "The remaining notes are on the crystal's structure and ground state.", "Only estimates put some other structures of this formula higher, so one may still be lower. They rest partly on a stored DFT result in ABINIT's r²SCAN, shifted by a fit to the scale of our DFT code's r²SCAN, and partly on a structure that a learned potential relaxed, and DFT didn't."]}, "run_times": {"this_property": ["Our DFT code, r²SCAN single point (12 atoms, 80 k-points): 8 s on 4 vCPUs (AMD EPYC).", "Our DFT code, HSE06 single point with band energies (12 atoms, 80 k-points, bands at 5 k-points): 49 s on 16 vCPUs (AMD EPYC).", "Our DFT code, r²SCAN single point with band energies (12 atoms, 160 k-points, bands at 4 k-points): 14 s on 4 vCPUs (AMD EPYC).", "Our DFT code, r²SCAN DFPT Γ-point phonons, permittivity and Born charges with their ground state (12 atoms, 120 k-points, further k-points of its own for the field's response): 18 s on 16 vCPUs (AMD EPYC).", "pydefect, finite-size charge corrections, 58 runs: 2 to 6 s each on 4 vCPUs, summing to 2.8 min.", "Its runs, timed or not, include those on the perfect crystal, and the semilocal search for the defect's structures."]}}